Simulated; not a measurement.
{"formula": "Tl3CoCl5", "space_group": "I4/mcm", "property": "orbital make-up of the electronic states", "method": {"name": "r²SCAN+U+rVV10 (U = 2.3 eV on Co), with Löwdin's projections of the states", "program": "our DFT code", "known_error": "In our tests on eleven compounds of Cr to Ni, VASP's U, which acts on other orbitals than our DFT code's, gave the d states 1 to 9 points more of the valence edge, in one made the lowest empty state another band's, and moved the d states' centre up by up to 0.4 eV and the anion's p down by up to 0.6 in the five where those were compared, while another choice of orbitals often changes a share by 10 to 60% of itself."}, "notes": ["Our DFT code projects the states on free atoms' orbitals, made orthogonal by Löwdin's method, and our own script averages over energy, so counts and shares are approximate.", "A shell's centre is the mean energy of the middle 80% of its filled states, over all its element's atoms, and its marks are the means around their 10% and 90% points. Its count includes its share of the bonds, so a formally empty shell has one too.", "Energies are from the valence-band top, and states are counted down to −12 eV, or −17 for Tl 6s, Tl 6p and Cl 3p. A shell may have gaps between its marks, so its centre is a mean and needn't be a level. Weight in a distant band can pull a mark far out, and the centre too.", "The U lowers the filled states of the shell that it acts on and raises the empty ones, so these figures depend on its size.", "The shares of the highest filled and the lowest empty state are means over any states that are degenerate with them. Those within 0.3 eV can differ, since a flatter band nearby can outweigh that state.", "The rest of the states lies in shells that aren't named, such as most elements' outer s, or in no orbital, as between the atoms. Most metals' empty p shells aren't projected on, so their neighbours' counts and shares take in part of that weight.", "These states are calculated without spin–orbit coupling, which would split Tl 6p.", "The remaining notes are on the crystal's structure and ground state.", "In our tests on five chlorides and bromides, the gap in r²SCAN with a U was up to 1.5 eV too narrow.", "r²SCAN+U+rVV10 can choose the wrong magnetic order, or give one to a crystal that really has none."], "caution": "The crystal's structure or ground state is in some doubt; see the notes after the results.", "values": {"filled_shells": {"Tl 6s": {"electrons_per_atom": 1.9, "centre_eV": -3.22, "lower_mark_eV": -5.1, "upper_mark_eV": -0.5}, "Tl 6p": {"electrons_per_atom": 0.8, "centre_eV": null, "lower_mark_eV": null, "upper_mark_eV": -1.2}, "Co 3d": {"electrons_per_atom": 7.2, "centre_eV": -3.46, "lower_mark_eV": -5.3, "upper_mark_eV": -1.0}, "Cl 3p": {"electrons_per_atom": 5.5, "centre_eV": -2.21, "lower_mark_eV": -4.4, "upper_mark_eV": -0.8}}, "shares_within_0.3_eV_of_the_valence_band_top_percent": {"Cl 3p": 64, "Tl 6s": 29, "Co 3d": 3, "Tl 6p": 2, "the rest": 1}, "shares_within_0.3_eV_of_the_conduction_band_bottom_percent": {"Co 3d": 81, "Cl 3p": 9, "Tl 6p": 5, "the rest": 5}, "shares_of_the_highest_filled_state_percent": {"Cl 3p": 61, "Tl 6s": 36, "Co 3d": 1, "Tl 6p": 1, "the rest": 1}, "shares_of_the_lowest_empty_state_percent": {"Co 3d": 74, "Tl 6p": 13, "Cl 3p": 6, "the rest": 6}}, "structure": {"cell": {"a": 8.222, "c": 14.502}, "sites": [["Tl", "4a", 0, 0, 0.25], ["Tl", "8h", 0.1559, 0.6559, 0], ["Co", "4b", 0, 0.5, 0.25], ["Cl", "4c", 0, 0, 0], ["Cl", "16l", 0.1548, 0.6548, 0.3453]], "relaxed_in": "r²SCAN+U+rVV10 (U = 2.3 eV on Co)", "starting_structure": "a measured one from the Crystallography Open Database"}, "ground_state": {"method": "r²SCAN+U+rVV10", "program": "our DFT code", "energy_above_hull_meV_per_atom": 3, "magnetic_order": "antiferromagnetic"}, "notes_on_the_results": {"notes": ["Part of Tl 6p lies far down, among the s bands, which pull its lower mark down to −14.8 eV, and can pull its centre too, which comes out at −4.97 eV, so neither is given as a value.", "The remaining notes are on the crystal's structure and ground state.", "The electrons with a U may settle in several states, and this is the lowest that a search found in this cell."]}, "run_times": {"this_property": ["Our DFT code, r²SCAN+U+rVV10 single point with density of states (18 atoms, 4×4×4 k-mesh, 8×8×8 k-mesh for the density of states, spin-polarised): 2.0 min on 16 vCPUs (AMD EPYC)."]}}